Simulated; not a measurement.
{"formula": "Y2PtAl6", "space_group": "P-3m1", "property": "plasma frequency and Fermi velocity", "method": {"name": "r²SCAN", "program": "The DFT code and BoltzTraP2 26.3.1", "known_error": "In our tests on 28 metals, its plasma frequencies missed the measured ones by 13% in the median and were mostly too high, most of all in the magnets Fe and FeSn, at 1.7 and 2.6 times the measured."}, "notes": ["BoltzTraP2 interpolated the bands from 1032 irreducible k-points. The sums over the Fermi surface are at 300 K, without spin–orbit coupling. The plasma frequency is Drude's, unscreened. All electrons are taken to have one mean free path λ, which isn't calculated. Correlations that make electrons heavier are left out."], "structure": {"cell": {"a": 5.763, "c": 5.913}, "sites": [["Y", "2d", "1/3", "2/3", 0.1304], ["Pt", "1a", 0, 0, 0], ["Al", "6i", 0.1718, 0.8282, 0.6777]], "relaxed_in": "r²SCAN", "starting_structure": "a calculated one from the Alexandria database"}, "values": {"plasma_frequency_eV": 4.04, "rms_fermi_velocity_1e5_m_per_s": 5.37, "resistivity_times_mean_free_path_1e-16_ohm_m2": 17.1, "lowest_plasma_frequency_eV": 3.94, "highest_plasma_frequency_eV": 4.09, "resistivity_times_mean_free_path_along_best_axis_1e-16_ohm_m2": 16.8, "resistivity_times_mean_free_path_along_worst_axis_1e-16_ohm_m2": 17.3}, "ground_state": {"method": "r²SCAN", "program": "dft", "energy_above_hull_meV_per_atom": 105, "magnetic_order": "none"}, "notes_on_the_results": {"notes": ["The plasma frequency is 4.09 eV in the ab plane and 3.94 along c, with a root mean square of 4.04. On their own k-mesh, these sums have 0.41 states per eV and atom at the Fermi level.", "The resistivity times λ is 17.3 × 10⁻¹⁶ Ω m² in the ab plane and 16.8 along c, with a harmonic mean of 17.1."]}, "run_times": {"this_property": ["r²SCAN single point with band energies (9 atoms, 336 k-points, bands at 62 k-points): 18 s on 4 vCPUs (Intel Xeon).", "r²SCAN single point with band energies, 6 runs (9 atoms, 336 k-points): from 7 s (bands at 165 k-points) to 12 s (bands at 1,032 k-points) on 16 vCPUs (AMD EPYC), summing to 55 s.", "BoltzTraP2, band interpolation and Boltzmann transport, 4 runs (9 atoms, 5 bands): from 5 s (165 irreducible k-points) to 9 s (1,032 irreducible k-points) on 4 vCPUs (Intel Xeon), summing to 26 s.", "Together these used 18 vCPU-minutes."]}}